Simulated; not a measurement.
{"formula": "Ti2Ni2Ir2GaAl", "space_group": "P-4m2", "property": "plasma frequency and Fermi velocity", "method": {"name": "r²SCAN", "program": "The DFT code and BoltzTraP2 26.3.1", "known_error": "In our tests on 28 metals, its plasma frequencies missed the measured ones by 13% in the median and were mostly too high, most of all in the magnets Fe and FeSn, at 1.7 and 2.6 times the measured."}, "notes": ["BoltzTraP2 interpolated the bands from 1183 irreducible k-points. The sums over the Fermi surface are at 300 K, without spin–orbit coupling. The plasma frequency is Drude's, unscreened. All electrons are taken to have one mean free path λ, which isn't calculated. Correlations that make electrons heavier are left out."], "caution": "The crystal's structure or ground state is in some doubt; see the notes after the results.", "structure": {"cell": {"a": 3.921, "c": 7.002}, "sites": [["Ti", "1a", 0, 0, 0], ["Ti", "1c", 0.5, 0.5, 0.5], ["Ni", "2g", 0, 0.5, 0.2487], ["Ir", "2g", 0, 0.5, 0.7465], ["Ga", "1b", 0.5, 0.5, 0], ["Al", "1d", 0, 0, 0.5]], "relaxed_in": "r²SCAN", "starting_structure": "a calculated one from the Open Quantum Materials Database"}, "values": {"plasma_frequency_eV": 1.93, "rms_fermi_velocity_1e5_m_per_s": 2.46, "resistivity_times_mean_free_path_1e-16_ohm_m2": 37.0, "lowest_plasma_frequency_eV": 1.83, "highest_plasma_frequency_eV": 2.12, "resistivity_times_mean_free_path_along_best_axis_1e-16_ohm_m2": 28.6, "resistivity_times_mean_free_path_along_worst_axis_1e-16_ohm_m2": 43.4}, "ground_state": {"method": "r²SCAN", "program": "dft", "energy_above_hull_meV_per_atom": 39, "magnetic_order": "none"}, "notes_on_the_results": {"notes": ["The plasma frequency is 1.83 eV in the ab plane and 2.12 along c, with a root mean square of 1.93. On their own k-mesh, these sums have 0.32 states per eV and atom at the Fermi level.", "The resistivity times λ is 43.4 × 10⁻¹⁶ Ω m² in the ab plane and 28.6 along c, with a harmonic mean of 37.0.", "The remaining notes are on the crystal's structure and ground state.", "The crystal's relaxation moved far from the starting structure."]}, "run_times": {"this_property": ["r²SCAN single point with band energies, 2 runs (8 atoms, 392 k-points): 16 s (bands at 75 k-points) and 29 s (bands at 192 k-points) on 4 vCPUs (AMD EPYC).", "r²SCAN single point with band energies, 5 runs (8 atoms, 392 k-points): from 11 s (bands at 450 k-points) to 26 s (bands at 1,183 k-points) on 16 vCPUs (AMD EPYC), summing to 86 s.", "BoltzTraP2, band interpolation and Boltzmann transport, 4 runs (8 atoms, 9 bands): from 5 s (75 irreducible k-points) to 13 s (1,183 irreducible k-points) on 4 vCPUs (AMD EPYC), summing to 29 s.", "Together these used 28 vCPU-minutes."]}}